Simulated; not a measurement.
{"material": "amorphous Si₆₃Al₁₇Ca₁₀Ge₁₀ oxide", "nominal_atomic_percent": {"Al": 6.04, "Ca": 3.55, "Ge": 3.55, "O": 64.48, "Si": 22.38}, "how_its_cells_were_made": "The learned potential PET-MAD-S 1.6 cooled 6 melts of about 100 atoms (starting temperature 4000 to 4200 K) at 88 to 93 K/ps, with its pressure corrected to DFT's, to 45% of their starting temperature, and then to 300 K in a few ps. VASP, in r²SCAN+rVV10 without spin, then relaxed each glass's atoms and volume at 0 K. Springs kept the hot anions from pairing. So fast a quench leaves more disorder than a real glass has, and the composition may really crystallise or unmix.", "cell": "Number 5 of 6. One cell's values scatter about the glass's.", "atoms_in_the_cell": {"Al": 6, "Ca": 4, "Ge": 4, "O": 65, "Si": 22}, "structure": {"method": "A learned potential's quench, last relaxed in r²SCAN+rVV10 by our DFT code.", "cubic_cell_side_angstrom": 11.287, "positions_angstrom": {"Al": [[3.33, 5.63, 6.02], [1.98, 4.35, 8.25], [10.95, 3.05, 0.54], [3.21, 3.75, 3.36], [8.46, 7.15, 3.84], [7.06, 8.02, 1.29]], "Ca": [[4.41, 6.85, 2.99], [1.36, 8.88, 3.33], [11.02, 5.84, 6.69], [11.23, 2.63, 3.81]], "Ge": [[9.15, 9.98, 2.37], [0.02, 0.23, 1.02], [7.71, 11.13, 8.21], [8.97, 0.43, 5.16]], "O": [[6.29, 10.15, 7.97], [10.09, 3.06, 10.33], [1.25, 2.53, 0.16], [2.88, 2.96, 7.6], [8.57, 10.64, 3.86], [0.12, 4.29, 8.37], [3.66, 9.69, 9.35], [2.51, 4.71, 9.85], [6.38, 6.46, 1.08], [8.74, 10.32, 9.36], [8.8, 10.74, 0.85], [4.78, 3.6, 2.61], [10.91, 10.14, 2.18], [2.0, 9.68, 5.2], [7.21, 4.36, 4.75], [8.53, 11.05, 6.67], [4.62, 11.13, 3.33], [8.76, 3.75, 8.17], [4.45, 10.7, 0.83], [11.05, 0.04, 10.58], [3.69, 2.25, 0.71], [6.17, 1.9, 4.12], [2.21, 8.34, 7.49], [8.47, 8.35, 2.49], [4.68, 0.86, 9.97], [2.52, 5.22, 2.68], [2.71, 7.32, 9.84], [1.75, 0.31, 1.39], [10.99, 4.68, 4.69], [3.81, 1.55, 5.24], [0.37, 6.62, 2.89], [1.08, 9.34, 9.61], [2.1, 2.49, 2.78], [10.51, 1.98, 7.72], [4.0, 0.14, 7.53], [2.88, 3.87, 5.11], [6.91, 6.96, 4.54], [0.37, 11.07, 7.79], [6.05, 1.61, 0.96], [4.42, 9.06, 6.35], [4.22, 5.48, 7.58], [6.68, 5.79, 6.96], [4.83, 5.51, 4.94], [2.13, 0.52, 9.47], [5.85, 6.03, 9.67], [7.51, 1.47, 8.81], [5.71, 4.05, 0.18], [2.95, 7.21, 5.18], [9.09, 5.76, 2.98], [10.52, 1.66, 1.66], [0.04, 4.3, 1.78], [5.91, 8.97, 2.18], [9.97, 7.13, 4.84], [5.8, 11.17, 5.65], [1.8, 5.48, 6.92], [6.66, 10.83, 10.75], [8.71, 2.1, 4.59], [7.04, 2.45, 6.51], [10.7, 0.57, 5.36], [3.39, 8.84, 2.51], [1.42, 6.2, 0.5], [6.12, 3.76, 8.54], [4.01, 6.03, 0.36], [7.84, 8.52, 11.13], [1.3, 1.84, 5.97]], "Si": [[5.44, 0.41, 0.04], [5.05, 0.79, 4.54], [3.62, 0.03, 9.11], [1.12, 5.51, 1.92], [7.23, 2.77, 4.95], [2.79, 2.52, 6.07], [8.05, 10.06, 10.82], [4.56, 9.9, 2.24], [10.23, 3.25, 8.74], [0.13, 1.02, 6.78], [5.55, 5.64, 11.23], [5.1, 10.4, 6.89], [2.65, 6.01, 10.74], [2.44, 8.65, 9.04], [5.67, 5.3, 8.2], [6.38, 5.66, 5.35], [2.86, 8.62, 6.0], [0.78, 10.91, 9.37], [10.46, 5.9, 3.8], [5.1, 2.93, 1.18], [2.23, 1.9, 1.25], [7.37, 2.89, 8.04]]}}, "density": {"method": "The volume that VASP's r²SCAN+rVV10 gave after the learned potential's quench.", "known_error": "It was 4% from the measured density (root mean square) in 45 oxide glasses and dense films.", "g_per_cm3": 2.62}, "thermal_conductivity": {"method": "Calculated by the harmonic theory of Allen and Feldman, in r²SCAN+rVV10 without spin, by our plane-wave PAW DFT code. That relaxed the cell's atoms again at its volume, to 0.003 eV/Å, and found its force constants by perturbation theory, at 500 eV and Γ. They were interpolated to 4×4×4 wavevectors, with the long-ranged forces of the Born charges. A mode's diffusivity sums its couplings to the others by the heat flux, and we gave that sum's delta function a Gaussian's standard deviation of 1.4 meV, which is four spacings of the lower half of the modes. The modes have Bose–Einstein statistics, and the structure is frozen at every temperature. Anharmonicity, the long free paths of sound waves, any electrons' heat and a film's interfaces are left out.", "known_error": "It usually reads low, and it failed its check on films. For about 55 bulk oxide glasses at room temperature, it gave a median 0.8 of the measured value, and 0.65 to 1.1 for eight in ten. About a quarter of those were measured as diffusivities, which we multiplied by our own heat capacities. For 19 oxide and nitride films the median was 0.8 too, but that range was 0.5 to 1.6, and it predicted the changes between one laboratory's films no better than assuming none. In–Zn and In–Ga–Zn oxides read 0.45 to 0.75, and no oxide of Hf or Zr could be checked. Other temperatures are nearly unchecked, and the cold values can be much lower still, as Si₃N₄'s was at 100 K.", "at_300_k_w_per_m_k": 0.778, "along_x_y_and_z_at_300_k_w_per_m_k": [0.729, 0.764, 0.842], "by_temperature_w_per_m_k": {"100 K": 0.406, "150 K": 0.553, "200 K": 0.652, "250 K": 0.724, "300 K": 0.778, "400 K": 0.853, "500 K": 0.9, "600 K": 0.93}}, "dielectric_response": {"method": "Perturbation theory in r²SCAN+rVV10 by our DFT code, on a shifted 2×2×2 mesh, with the ions' part from the harmonic modes at Γ. One soft mode can dominate that part in a cell.", "known_error": "These weren't themselves checked against measurements. In 356 oxide cells both constants were a median 2% above those of a method in VASP, whose static constant erred by about 25% against measured oxides. That one was 1.6 to 1.8 times too high for five of nine films with much La or Zr, and only 0.4 to 0.6 of the four highest measured constants, those of Nb₂O₅, SrTa₂O₆, LaLuO₃ and a bismuth borate.", "electronic_dielectric_constant": 2.38, "static_dielectric_constant": 5.9, "mean_born_charges_e": {"Al": 2.64, "Ca": 2.31, "Ge": 3.26, "O": -1.65, "Si": 3.13}}, "run_times": ["r²SCAN+rVV10 relaxation, perturbation theory with a field and Allen–Feldman sums in our DFT code (101 atoms): 482 s on 16 vCPUs (AMD EPYC)."]}